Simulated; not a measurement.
{"series": "Knocking atoms off bare Si(100), with buckled dimers (p(2×2)), then modified (added Br: 8 in the cell, or 6.8 per nm²), along the normal", "what_changes": "the kicked atoms", "about": "These values are gathered from the members' own records, and the series may have further members that aren't given here. A pair of members is compared in the methods that have both. The methods disagree on it if two put it in opposite orders, each by more than any stated margin, and it's otherwise too close to tell if one is within that margin. Signs are counted likewise. A percentage is null where the mean size is within the margin. Agreement between methods doesn't show that they're right.", "quantities": [{"quantity": "the least kick that takes it off, in eV", "methods_and_checks": ["Molecular dynamics in r²SCAN in VASP, on few k-points, with each threshold found to within 3%. Where surfaces are compared, each has one site, chosen for its few bonds to the host, and beside a foreign atom if any is. It needn't be the easiest site. A group's atoms all get the same velocity, and the threshold for a recoil of just one of them could be quite different. A sample was searched again in other functionals. Three thresholds in r²SCAN were checked against electron-beam damage. A threshold's largest part is the energy to free an atom, which was checked by 24 elements' cohesive energies, without zero-point or spin–orbit terms. In r²SCAN those are a mean of 0.36 eV (6%) off, and the differences between elements 0.51 eV (25%), of which 94% have the right sign. The three thresholds meet the marks that were set beforehand, but those differences miss theirs, of 20%, so a comparison between elemental solids is rough."], "members": [{"member": "Br from atom 74, with 1 bond to Si", "r²SCAN": 4.77}, {"member": "SiBr from atom 40, with 3 bonds to Si", "note": "A weaker kick tears the group apart, so this doesn't show how strongly its leading atom is held. Its own record lists doubts.", "r²SCAN": 16.1}]}, {"quantity": "the frozen removal energy, in eV", "methods_and_checks": ["In VASP, on few k-points. The energy to take the kicked atoms far away with every atom frozen, theirs and the slab's, as single points on the r²SCAN structure. The slab and the free atoms are each neutral, and each the lowest that a few starting spins led to. The other methods start from r²SCAN's electronic states, and only rVV10 has long-range dispersion. Nothing relaxes, so it's more than a desorption energy. It can't be measured."], "members": [{"member": "Br from atom 74, with 1 bond to Si", "r²SCAN": 3.53, "r²SCAN+rVV10": 3.69, "PBEsol": 3.74, "RPBE": 3.1, "HSE06": 3.45}, {"member": "SiBr from atom 40, with 3 bonds to Si", "note": "Its own record lists doubts.", "r²SCAN": 6.22, "r²SCAN+rVV10": 6.52, "PBEsol": 6.11, "RPBE": 5.21, "HSE06": 6.19}], "agreement": {"margin": 0.1, "all methods": {"on_each_member's_sign": {"agree": 2, "disagree": 0}, "on_each_pair's_order": {"agree": 1, "disagree": 0}}, "r²SCAN+rVV10 against r²SCAN": {"on_each_member's_sign": {"agree": 2, "disagree": 0}, "on_each_pair's_order": {"agree": 1, "disagree": 0}, "mean_difference": 0.23, "mean_absolute_difference_as_percent_of_the_mean_size": 4.7, "mean_absolute_difference_in_changes_between_members_as_percent_of_their_mean_size": 5.2}, "PBEsol against r²SCAN": {"on_each_member's_sign": {"agree": 2, "disagree": 0}, "on_each_pair's_order": {"agree": 1, "disagree": 0}, "mean_difference": 0.05, "mean_absolute_difference_as_percent_of_the_mean_size": 3.3, "mean_absolute_difference_in_changes_between_members_as_percent_of_their_mean_size": 11.9}, "RPBE against r²SCAN": {"on_each_member's_sign": {"agree": 2, "disagree": 0}, "on_each_pair's_order": {"agree": 1, "disagree": 0}, "mean_difference": -0.72, "mean_absolute_difference_as_percent_of_the_mean_size": 14.8, "mean_absolute_difference_in_changes_between_members_as_percent_of_their_mean_size": 21.6}, "HSE06 against r²SCAN": {"on_each_member's_sign": {"agree": 2, "disagree": 0}, "on_each_pair's_order": {"agree": 1, "disagree": 0}, "mean_difference": -0.055, "mean_absolute_difference_as_percent_of_the_mean_size": 1.1, "mean_absolute_difference_in_changes_between_members_as_percent_of_their_mean_size": 1.9}}}]}